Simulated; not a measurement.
{"formula": "Pt7Ga", "space_group": "Fm-3m", "property": "orbital make-up of the electronic states", "method": {"name": "r²SCAN, with Löwdin's projections of the states", "program": "our DFT code", "known_error": "In our tests on 61 crystals, our DFT code and VASP agreed within 0.05 eV on a centre and 1 point on a share nine times in ten, but another choice of orbitals often changes a share by 10 to 60% of itself, and typically moves a centre by 0.1 eV, or by 0.3 for an early metal's d and 0.7 for a metal's p."}, "notes": ["Our DFT code projects the states on free atoms' orbitals, made orthogonal by Löwdin's method, and our own script averages over energy, so counts and shares are approximate.", "A shell's centre is the mean energy of the middle 80% of its filled states, over all its element's atoms, and its marks are the means around their 10% and 90% points. Its count includes its share of the bonds, so a formally empty shell has one too.", "Energies are from the Fermi level, and states are counted down to −12 eV, or −17 for Ga 4s and Ga 4p. A shell may have gaps between its marks, so its centre is a mean and needn't be a level. Weight in a distant band can pull a mark far out, and the centre too.", "Densities of states are of both spins, and are converged to about 5%, except beside narrow peaks and in dips. Those at the Fermi level are averaged over about 0.1 eV, so beside a steep edge they take in its tail.", "The rest of the states lies in shells that aren't named, such as most elements' outer s, or in no orbital, as between the atoms. Most metals' empty p shells aren't projected on, so their neighbours' counts and shares take in part of that weight.", "These states are calculated without spin–orbit coupling, which would split Pt 5d."], "structure": {"cell": {"a": 7.855}, "sites": [["Pt", "4a", 0, 0, 0], ["Pt", "24d", 0, 0.25, 0.25], ["Ga", "4b", 0.5, 0.5, 0.5]], "relaxed_in": "r²SCAN", "starting_structure": "a calculated one from the Alexandria database"}, "values": {"filled_shells": {"Pt 5d": {"electrons_per_atom": 8.9, "centre_eV": -3.48, "lower_mark_eV": -6.2, "upper_mark_eV": -0.8}, "Ga 4s": {"electrons_per_atom": 1.3, "centre_eV": -7.06, "lower_mark_eV": -9.7, "upper_mark_eV": -0.6}, "Ga 4p": {"electrons_per_atom": 2.2, "centre_eV": -5.01, "lower_mark_eV": -7.7, "upper_mark_eV": -1.9}}, "states_at_the_fermi_level_per_eV_per_atom": 1.25, "mean_states_per_eV_per_atom_in_ranges_from_the_fermi_level": {"−1.5 to 0 eV": 1.03, "−0.3 to 0 eV": 1.2, "0 to 0.3 eV": 1.02, "0 to 1.5 eV": 0.45}, "shares_at_the_fermi_level_percent": {"Pt 5d": 93, "Ga 4s": 2, "Ga 4p": 1, "the rest": 4}, "states_at_the_fermi_level_per_eV_per_atom_of_its_element": {"Pt 5d": 1.32, "Ga 4s": 0.24, "Ga 4p": 0.077}}, "ground_state": {"method": "r²SCAN", "program": "our DFT code", "energy_above_hull_meV_per_atom": 14, "magnetic_order": "none"}, "notes_on_the_results": {"notes": ["Within 1.5 eV of the Fermi level the density of states, per eV and atom and averaged over about 0.1 eV, is highest (1.26) at −0.10 eV. Within 1.5 eV of the Fermi level it is lowest (0.16) at +1.35 eV."]}, "run_times": {"this_property": ["Our DFT code, r²SCAN single point with density of states (8 atoms, 8×8×8 k-mesh, 15×15×15 k-mesh for the density of states): 25 s on 4 vCPUs (AMD EPYC)."]}}